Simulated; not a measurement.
{"property": "core-level binding energies and their shifts (XPS)", "surface": "bare Si(100), with buckled dimers (p(2×2))", "species": "C4F8 (octafluorocyclobutane), after a reaction on the surface. It is split into C4F6 (with no bond to the surface) and 2 × F (bonded to the surface's Si). Within the adsorbate 2 C–F bonds opened.", "structure_from": "r²SCAN+rVV10 in our DFT code relaxed it, after a search with a learned potential. That search was for the whole adsorbate and met this product on the way, so other products may lie lower, and the barrier to it wasn't calculated. In that functional it lies at -4.39 eV from the clean slab and the free adsorbate.", "series": ["Core levels of the products of the adsorption of the fluorocarbons on bare Si(100), with buckled dimers (p(2×2)), changing the carbon frame", "Core levels of the products of the adsorption of C4F8 on the bare (100) faces of group IV, changing the crystal", "Core levels of the products of the adsorption of C4F8 on Si(100), changing how the surface is ended"], "slab": "The slab was cut from the bulk crystal, with 7 atomic layers and an H-capped back. The lowest 2 layers and their H are held. Here its cell has 56 Si, 16 H, 8 F and 4 C in all, on 1.18 nm², which makes 0.85 of the added species per nm². The p(2×2) buckling stands in for the real face's closely related c(4×2).", "definition": "A binding energy is the energy that takes one electron out of that atom's core shell, with the other electrons relaxed and the nuclei held, as in the main line of an X-ray photoelectron spectrum (XPS). It counts from the clean face's vacuum level, with the substrate's own lines held where they are on the clean face, as spectra are aligned in practice. A measured spectrum counts from the sample's Fermi level, and so lies several eV lower, so it's the distances between the lines here, the substrate's included, that compare with one. A shift is this line less the other, so that a positive one is a higher binding energy. Its initial-state part is the change in the depth of the shell's Kohn–Sham level without a hole, and its final-state part is the rest, which is negative where the hole is better screened. Satellites, multiplets and vibrations are left out.", "method": "Plane-wave PAW DFT in VASP 6.6.1, in r²SCAN, HSE06 and PBEsol, all on that one structure, with a cutoff of 450 eV, real-space projectors, Gaussian smearing of 0.05 eV, a shifted 2×2 mesh, and the Coulomb kernel cut off across the vacuum. The PAW files are Si_GW, H, F and C. Each energy is the difference of two self-consistent total energies, with and without the hole (ΔSCF). The hole is spherical and has no spin, and the rest of the core is frozen. The runs have no spin. The electron leaves the slab. Our own classical correction turns the thin slab, with a hole in every cell, into a thick solid with one hole. It treats the hole as a charge in a layered dielectric (after Komsa and Pasquarello, Phys. Rev. Lett. 110, 095505, 2013), whose permittivity is the slab's own answer to a field in r²SCAN. With a hole the bands' fillings are held, with few or no empty bands, so VASP's warnings of too few bands and of their order are expected. The energy is minimised until a step gains under 3 meV, or for at most 16 steps (twice, if those still gain over 30), in PBEsol from the ground state's orbitals, and then in each other functional from the last one's. That aims at the state which grows out of the ground state, though where the hole pulls an empty level down, electrons can drift into it. HSE06 took one point of that mesh, plus r²SCAN's change from there to the whole mesh. Charges are Bader's, from critic2, and count the hole's own. They're only a rough guide to a shift, since a hole makes its atom's basin swell, and the border between two atoms of one element moves easily. So a species' gain of Bader electrons overstates what the hole draws from the slab, most of all where its atom is bonded to the surface. A bond here is a distance within about 0.4 Å of the sum of two covalent radii.", "scale": "The calculation gives only differences, so each functional is made to match one measured line of each element, which no shift depends on: F 1s at 694.31 eV in HF gas (as given by Beach, 1985); C 1s at 290.84 eV in CH4 gas (as given by Wang and Chong, 2025); Si 2p3/2 at 107.1 eV in SiH4 gas (our estimate from the 107.3 eV that Ozaki et al., 2016 give for Si 2p, which we take for the doublet's centre).", "known_errors": "Our lab check was on bare and ended faces of Si, Ge, diamond and SiC, small organic molecules on Si and Ge, and bare III–V faces. r²SCAN missed 31 measured shifts between two lines of one element in one sample by 0.12 eV on average, or 25% of their mean size (HSE06 by 0.12 eV and PBEsol by 0.14 eV), and by 0.6 at most, and had the right sign in 24 of the 25 of 0.2 eV or more. It missed 6 distances between lines of unlike elements by 0.17 eV on average, or 0.06% (HSE06 by 0.16 eV and PBEsol by 0.24 eV), and by 0.3 at most. In a change of those from one species or surface to another it missed by 0.23 eV, or 25% of the changes' mean size. That met our own marks. It had no case like this one, with such a species on this sort of substrate, so these values' errors may be larger. On the molecules by which we chose the PAW files, r²SCAN's shifts differed on average from those of all-electron PySCF, whose whole core relaxes, by 0.03 eV for F (3%; 8 molecules; 0.01 eV in the final-state part alone), 0.05 eV for C (1%; 10 molecules; 0.03 eV in the final-state part alone) and 0.18 eV for Si (7%; 6 molecules; 0.11 eV in the final-state part alone). In tests on a few insulators and semiconductors, a line moved by 0.03 eV on average and 0.16 at most with the holes twice as far apart, at the same coverage (21 holes, in PBEsol); by 0.03 eV on average and 0.10 at most with a thicker slab (9 holes, in PBEsol); by 0.01 eV on average and 0.08 at most with a finer k-mesh (15 holes, in PBEsol); by 0.03 eV on average and 0.13 at most with a cutoff of 600 eV and exact projectors (9 holes, in r²SCAN). No shift of a surface species from a free molecule was checked against measurements, and such a one also has the error of the face's vacuum level. The lines are for this coverage, and include the field of the species in the other cells. In three PBEsol tests outside metals, a quarter of the coverage moved a line by 0.14 to 0.37 eV, or 14 to 27% of the species' change to the vacuum level. A line also depends on its structure: bonds 0.02 Å shorter moved one molecule's Hf 4f by 0.22 eV.", "substrate": {"about": "Its own lines are of a hole on one atom near the clean slab's middle, which is only 4 Å under its outermost atoms, moved by their initial-state shifts to the mean of that element's atoms there.", "binding_energy_eV": {"Si 2p3/2": {"r²SCAN": 104.24, "HSE06": 104.29, "PBEsol": 104.34}}, "standard_deviation_of_those_atoms'_levels_in_r²SCAN_eV": {"Si": 0.17}, "electronic_permittivity_in_the_slab's_middle_in_r²SCAN": 12.6, "change_of_the_vacuum_level_from_the_clean_face's_in_r²SCAN_eV": 0.08}, "lines": [{"line": "F 1s", "atom": "F1", "which_is": "F, bonded to Si of the surface", "atoms_like_it_with_itself": 2, "bond_lengths_ang": {"surface Si": [1.61]}, "height_over_the_clean_face's_outermost_heavy_atom_ang": 1.2, "binding_energy_eV": {"r²SCAN": 690.44, "HSE06": 690.32, "PBEsol": 690.37}, "shifts": [{"from": "free C4F8's F bonded to C", "eV": {"r²SCAN": -4.28, "HSE06": -4.44, "PBEsol": -4.32}, "initial-state_part_in_r²SCAN_eV": -1.89, "final-state_part_in_r²SCAN_eV": -2.39}], "in_r²SCAN": {"bader_charge_without_and_with_the_hole_e": [-0.86, -0.05], "species'_gain_of_bader_electrons_with_the_hole": 0.18, "range_of_the_like_atoms'_initial-state_shifts_from_this_one_eV": [0.0, 0.34], "correction_for_the_hole's_images_already_included_eV": 2.58}}, {"line": "C 1s", "atom": "C2", "which_is": "C in C4F6 (which has no bond to the surface), bonded to 2 F and 2 C", "atoms_like_it_with_itself": 2, "bond_lengths_ang": {"F": [1.35, 1.35], "C": [1.5, 1.57]}, "height_over_the_clean_face's_outermost_heavy_atom_ang": 3.7, "binding_energy_eV": {"r²SCAN": 295.9, "HSE06": 296.13, "PBEsol": 295.68}, "shifts": [{"from": "free C4F8's C bonded to 2 F and 2 C", "eV": {"r²SCAN": -1.2, "HSE06": -1.21, "PBEsol": -1.29}, "initial-state_part_in_r²SCAN_eV": -0.04, "final-state_part_in_r²SCAN_eV": -1.16}], "in_r²SCAN": {"bader_charge_without_and_with_the_hole_e": [1.32, 0.32], "species'_gain_of_bader_electrons_with_the_hole": 0.09, "range_of_the_like_atoms'_initial-state_shifts_from_this_one_eV": [0.0, 0.09], "correction_for_the_hole's_images_already_included_eV": 3.27}}, {"line": "F 1s", "atom": "F3", "which_is": "F in C4F6 (which has no bond to the surface), bonded to C", "atoms_like_it_with_itself": 4, "bond_lengths_ang": {"C": [1.35]}, "height_over_the_clean_face's_outermost_heavy_atom_ang": 4.5, "binding_energy_eV": {"r²SCAN": 693.12, "HSE06": 693.13, "PBEsol": 693.03}, "shifts": [{"from": "free C4F8's F bonded to C", "eV": {"r²SCAN": -1.6, "HSE06": -1.63, "PBEsol": -1.65}, "initial-state_part_in_r²SCAN_eV": -0.47, "final-state_part_in_r²SCAN_eV": -1.13}], "in_r²SCAN": {"bader_charge_without_and_with_the_hole_e": [-0.66, 0.07], "species'_gain_of_bader_electrons_with_the_hole": 0.08, "range_of_the_like_atoms'_initial-state_shifts_from_this_one_eV": [-0.01, 0.4], "correction_for_the_hole's_images_already_included_eV": 3.4}}, {"line": "F 1s", "atom": "F4", "which_is": "F in C4F6 (which has no bond to the surface), bonded to C", "atoms_like_it_with_itself": 2, "bond_lengths_ang": {"C": [1.3]}, "height_over_the_clean_face's_outermost_heavy_atom_ang": 4.6, "doubt": "Its energy was slow to settle, probably as electrons drifted into a level that the hole pulls down. So every functional's value may include some or all of that transfer, and a measured line may be split, or lie higher. ", "binding_energy_eV": {"r²SCAN": 693.94, "HSE06": 693.96, "PBEsol": 693.88}, "shifts": [{"from": "free C4F8's F bonded to C", "eV": {"r²SCAN": -0.78, "HSE06": -0.8, "PBEsol": -0.81}, "initial-state_part_in_r²SCAN_eV": 0.49, "final-state_part_in_r²SCAN_eV": -1.27}], "in_r²SCAN": {"bader_charge_without_and_with_the_hole_e": [-0.65, 0.07], "species'_gain_of_bader_electrons_with_the_hole": 0.11, "range_of_the_like_atoms'_initial-state_shifts_from_this_one_eV": [0.0, 0.1], "correction_for_the_hole's_images_already_included_eV": 3.36}}, {"line": "C 1s", "atom": "C5", "which_is": "C in C4F6 (which has no bond to the surface), bonded to F and 2 C", "atoms_like_it_with_itself": 2, "bond_lengths_ang": {"F": [1.3], "C": [1.34, 1.5]}, "height_over_the_clean_face's_outermost_heavy_atom_ang": 3.7, "rerun": "So r²SCAN and HSE06 were run again from r²SCAN's own ground state, which stops sooner, with less of that transfer, and those are the values here. Where a transfer is real, the first value may be the better one. PBEsol's correction for the images takes the new dipole too. At first r²SCAN gave 293.15 eV.", "doubt": "Its energy was slow to settle, probably as electrons drifted into a level that the hole pulls down. So every functional's value may include some or all of that transfer, and a measured line may be split, or lie higher. ", "binding_energy_eV": {"r²SCAN": 293.55, "HSE06": 293.64, "PBEsol": 293.42}, "shifts": [{"from": "free C4F8's C bonded to 2 F and 2 C", "eV": {"r²SCAN": -3.55, "HSE06": -3.7, "PBEsol": -3.55}, "initial-state_part_in_r²SCAN_eV": -1.9, "final-state_part_in_r²SCAN_eV": -1.65}], "in_r²SCAN": {"bader_charge_without_and_with_the_hole_e": [0.7, -0.32], "species'_gain_of_bader_electrons_with_the_hole": 0.11, "correction_for_the_hole's_images_already_included_eV": 3.17}}, {"line": "Si 2p3/2", "atom": "Si6", "which_is": "surface Si bonded to 3 Si, and to F of the species", "atoms_like_it_with_itself": 2, "bond_lengths_ang": {"Si": [2.35, 2.35, 2.41], "species F": [1.61]}, "height_over_the_clean_face's_outermost_heavy_atom_ang": -0.3, "binding_energy_eV": {"r²SCAN": 105.25, "HSE06": 105.32, "PBEsol": 105.24}, "shifts": [{"from": "the substrate's own line", "eV": {"r²SCAN": 1.01, "HSE06": 1.02, "PBEsol": 0.9}, "initial-state_part_in_r²SCAN_eV": 0.57, "final-state_part_in_r²SCAN_eV": 0.44}], "in_r²SCAN": {"bader_charge_without_and_with_the_hole_e": [0.73, -0.26], "range_of_the_like_atoms'_initial-state_shifts_from_this_one_eV": [0.0, 0.32], "correction_for_the_hole's_images_already_included_eV": 2.38}}], "agreement_of_the_functionals": {"shifts_whose_sign_they_agree_on": 6, "shifts_whose_sign_they_disagree_on": 0, "their_mean_span": "0.10 eV, or 5% of the shifts' mean size"}, "clean_face's_top_atoms'_binding_energies_in_r²SCAN_eV": ["Si bonded to 3 Si, 0.0 Å deep: 103.74", "Si bonded to 4 Si, 1.5 Å deep: 104.27", "Si bonded to 3 Si, 0.7 Å deep: 104.46"], "structure": {"about": "In Å, with z along the outward normal. The atoms with lines are numbered, and the rest of the species and the slab's nearest atoms follow.", "cell_ang": [[10.872, 0.0, 0.0], [0.0, 10.872, 0.0], [0.0, 0.0, 24.0]], "atoms": ["F1 0.00 0.00 0.00", "C2 -4.10 4.57 2.52", "F3 -4.81 5.39 3.32", "F4 -4.51 2.21 3.39", "C5 -4.51 3.13 2.47", "Si6 -0.36 0.37 -1.53", "F -3.51 4.92 0.14", "C -4.50 4.61 1.00", "F -5.54 5.45 0.71", "F -2.79 4.81 2.75", "C -4.84 3.17 1.17", "F -2.43 2.38 0.05", "F -5.29 2.30 0.30", "Si -2.07 2.06 -1.50", "Si 1.41 1.41 -2.67", "Si -1.40 -1.41 -2.67", "Si -6.08 6.08 -1.90", "Si -3.92 1.25 -2.71", "Si -1.25 3.93 -2.69", "Si -4.02 6.88 -2.66", "Si -2.60 -0.07 -4.19", "Si 0.07 2.62 -4.18"]}, "run_times": ["the ground state of a slab in VASP, in PBEsol and then r²SCAN, with its answer to a field (84 atoms): 759 s on 16 vCPUs (AMD EPYC).", "the ground state of a slab in VASP, in PBEsol and then r²SCAN and then HSE06 (84 atoms): 782 s on 16 vCPUs (AMD EPYC).", "a core hole of a slab in VASP, in PBEsol and then r²SCAN, 6 runs (84 atoms): 214 to 463 s each on 16 vCPUs (AMD EPYC, Intel Xeon).", "a core hole of a slab in VASP, in PBEsol and then r²SCAN and then HSE06, 6 runs (84 atoms): 314 to 651 s each on 16 vCPUs (AMD EPYC, Intel Xeon).", "a core hole of a slab in VASP, in r²SCAN (84 atoms): 323 s on 16 vCPUs (Intel Xeon).", "a core hole of a slab in VASP, in r²SCAN and then HSE06 (84 atoms): 694 s on 16 vCPUs (AMD EPYC)."]}